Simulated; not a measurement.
{"formula": "ZrCu4", "space_group": "I4/m", "property": "plasma frequency and Fermi velocity", "method": {"name": "r²SCAN", "program": "The DFT code and BoltzTraP2 26.3.1", "known_error": "In our tests on 28 metals, its plasma frequencies missed the measured ones by 13% in the median and were mostly too high, most of all in the magnets Fe and FeSn, at 1.7 and 2.6 times the measured."}, "notes": ["BoltzTraP2 interpolated the bands from 414 irreducible k-points. The sums over the Fermi surface are at 300 K, without spin–orbit coupling. The plasma frequency is Drude's, unscreened. All electrons are taken to have one mean free path λ, which isn't calculated. Correlations that make electrons heavier are left out."], "caution": "The crystal's structure or ground state is in some doubt; see the notes after the results.", "values": {"plasma_frequency_eV": 3.92, "rms_fermi_velocity_1e5_m_per_s": 4.19, "resistivity_times_mean_free_path_1e-16_ohm_m2": 15.2, "lowest_plasma_frequency_eV": 3.54, "highest_plasma_frequency_eV": 4.58, "resistivity_times_mean_free_path_along_best_axis_1e-16_ohm_m2": 11.3, "resistivity_times_mean_free_path_along_worst_axis_1e-16_ohm_m2": 18.4}, "structure": {"cell": {"a": 5.791, "c": 4.053}, "sites": [["Zr", "2a", 0, 0, 0], ["Cu", "8h", 0.1955, 0.4253, 0]], "relaxed_in": "r²SCAN", "starting_structure": "a calculated one from the Alexandria database"}, "ground_state": {"method": "r²SCAN", "program": "dft", "energy_above_hull_meV_per_atom": 72, "magnetic_order": "none"}, "notes_on_the_results": {"notes": ["The plasma frequency is 3.54 eV in the ab plane and 4.58 along c, with a root mean square of 3.92. On their own k-mesh, these sums have 0.45 states per eV and atom at the Fermi level.", "The resistivity times λ is 18.4 × 10⁻¹⁶ Ω m² in the ab plane and 11.3 along c, with a harmonic mean of 15.2.", "The remaining notes are on the crystal's structure and ground state.", "Another structure of this formula, one built by analogy with a form of TiCu₄, in space group Pnma, lies 12 meV per atom below the crystal."]}, "run_times": {"this_property": ["r²SCAN single point with band energies, 3 runs (5 atoms, 640 k-points): from 11 s (bands at 168 k-points) to 20 s (bands at 320 k-points) on 4 vCPUs (Intel Xeon), summing to 48 s.", "BoltzTraP2, band interpolation and Boltzmann transport, 2 runs (5 atoms, 4 bands): 6 s (168 irreducible k-points) and 6 s (414 irreducible k-points) on 4 vCPUs (Intel Xeon).", "Together these used 4.0 vCPU-minutes."]}}